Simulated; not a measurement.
{"formula": "CsBe2TiF8", "space_group": "P-1", "property": "refractive index and optical absorption", "method": {"name": "r²SCAN+U by independent particles, moved to HSE06's gap, without excitons, local fields, phonons or spin–orbit coupling", "program": "dft", "known_error": "We have no test on magnets, and in our tests on 54 other crystals with direct gaps over 1.2 eV, it missed the refractive index measured below the gap by 3% on average."}, "notes": ["In a magnet one shift for all transitions is crude, and those within an ion's own shell, which colour many such crystals, are missing.", "The onsets share the error of HSE06's gap. In our tests on 44 magnetic insulators of 3d metals, HSE06 missed the measured gap, mostly an edge of absorption, by 0.7 eV on average, and was usually too wide.", "Coordinates of k are in the reciprocal axes of the conventional cell.", "The remaining notes are on the crystal's structure and ground state.", "In our tests on five chlorides and bromides, the gap in r²SCAN with a U was up to 1.5 eV too narrow. We have tested no fluoride, whose gap may be several eV too narrow.", "r²SCAN+U can choose the wrong magnetic order, or give one to a crystal that really has none.", "A U can give moments to a compound with one d electron that really has none, as it does the metal SrVO₃, and VO₂, whose ions really pair.", "With a U, an order of the d orbitals can distort a crystal far more than it really does."], "caution": "The crystal's structure or ground state is in some doubt; see the notes after the results.", "structure": {"cell": {"a": 4.896, "b": 4.942, "c": 9.049, "alpha": 74.5, "beta": 89.98, "gamma": 60.84}, "sites": [["Cs", "1a", 0, 0, 0], ["Be", "2i", 0.2313, 0.5301, 0.7035], ["Ti", "1f", 0.5, 0, 0.5], ["F", "2i", 0.1079, 0.1589, 0.3595], ["F", "2i", 0.2492, 0.2627, 0.636], ["F", "2i", 0.2946, 0.4177, 0.8757], ["F", "2i", 0.4784, 0.6277, 0.6328]], "relaxed_in": "r²SCAN+U (U = 1.4 eV on Ti)", "starting_structure": "a calculated one from the Alexandria database"}, "values": {"refractive_index_at_long_wavelengths": 1.42, "electronic_permittivity": 2.01, "refractive_index_at_589_nm": 1.43, "birefringence_at_long_wavelengths": 0.009, "birefringence_at_589_nm": 0.009, "abbe_number": 84, "onset_of_direct_absorption_at_1_per_μm_eV": 6.92, "onset_above_band_gap_eV": 3.48, "onset_of_direct_absorption_at_10_per_μm_eV": 8.12, "direct_absorption_at_589_nm_per_μm": 0, "efficiency_of_an_ideal_solar_cell_0.5_μm_thick_by_direct_absorption_percent": 0.0}, "ground_state": {"method": "r²SCAN+U", "program": "dft", "energy_above_hull_meV_per_atom": 11, "magnetic_order": "ferromagnetic", "kind_of_order_is_decided_in_this_method": false}, "notes_on_the_results": {"notes": ["Every transition is moved up by 1.33 eV, which makes the least direct gap 3.44 eV, as in HSE06. That is also its band gap.", "The transition across r²SCAN+U's least direct gap, at the zone-boundary point k = (0.5, 0.5, 0), is forbidden or nearly so: its Kane energy 2|p|²/m is under 0.01 eV. No transition at that point up to 3.0 eV higher has a mean Kane energy of 1 eV.", "Direct absorption that is under 1 per μm, but can still matter in a thick piece, begins at the least direct gap of 3.44 eV.", "The polarisations' onsets lie close together: their spread, from where one reaches 1 per μm to where all do, is 0.03 eV.", "Up to 10 eV, the mean ε₂, smoothed by 0.1 eV, has a peak of 0.75 at 8.9 eV.", "The remaining notes are on the crystal's structure and ground state.", "The crystal's relaxation began in space group R-3 with 12 atoms in the primitive cell, and didn't keep that symmetry.", "The magnetic order is undecided, since the lowest states are too close to rank with confidence."]}, "run_times": {"this_property": ["HSE06 single point with band energies (12 atoms, 60 k-points, bands at 7 k-points, spin-polarised): 62 s on 16 vCPUs (Intel Xeon).", "r²SCAN+U single point with independent-particle optics (12 atoms, 224 k-points, 112-point k-mesh for the optics, 85 bands, k·p interpolation between the k-points, spin-polarised): 34 s on 16 vCPUs (Intel Xeon).", "r²SCAN+U single point with independent-particle optics (12 atoms, 224 k-points, 1 k-point for the optics, 24 empty bands, spin-polarised): 37 s on 16 vCPUs (Intel Xeon).", "Together these used 35 vCPU-minutes."]}}